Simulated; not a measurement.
{"material": "amorphous Zr₀.₉La₀.₁O₁.₆₇N₀.₁₉ on GaN", "family": "amorphous insulators on GaN and silicon carbide", "design": {"channel": "GaN", "host": "Zr", "guest": "La", "share": 0.1, "nitrogen": 0.1}, "what": "one cell of amorphous Zr₀.₉La₀.₁O₁.₆₇N₀.₁₉", "formula": "La4Zr31N6O59", "method": "Quenched from the melt with the learned potential PET-MAD, which also gave the vibrations, and relaxed with its cell in r²SCAN (our DFT code). The gap with vibrations is from one snapshot, so its difference from the gap at rest is noisy. A gap is at Γ. It passes over one filled level for every 20 anions, and up to as many empty ones that are spread over fewer than ten atoms. The optical permittivity is from r²SCAN in VASP.", "check_against_measurements": {"summary": "Barriers for holes were compared with 18 photoemission values from three groups, mostly of simple oxides on GaN. A change of insulator within one group's values was 0.63 eV off, against 1.03 eV for predicting no change, but among the metal oxides alone it was hardly better than predicting no change. Barriers for electrons failed the same check (1.6 eV off, no better than no change), and oxynitrides, the interface's own dipole and the other properties are unchecked.", "properties": {"barrier for holes": {"bar": "missed, with an error in a change of 0.63 eV, where 0.5 was allowed and predicting no change gives 1.03", "least_change_taken_as_resolved": "0.65 eV"}}, "failed": {"barrier for electrons": "an error in a change of 1.63 eV, against a bar of 0.50 and 1.60 for predicting no change"}}, "known_limit": "Against 12 measured cases on GaN and SiC, ten of this method's conduction edges were within about 0.8 eV, as often high as low. MgO's was about 3 eV too low, and that of an oxide of Al and Ti 1.5 eV too high. So a change in the barrier for electrons between insulators was no better than predicting none.", "caveats": ["By our own rule, a cell is partly crystallised if its cations' strongest Bragg peak is over half a perfect crystal's. Glassy ones have 0.15 to 0.4 of it, and some lie between.", "The hybrid's gaps of these glasses can miss those of real films by about 2 eV either way. Silica's is 9.9 eV against a measured 8.9 (Afanas'ev and Stesmans, 2000), and MgO's barriers on GaN are 2.3 eV for holes and 0.1 for electrons, against a measured 1.2 and 2.8 (Supardan and colleagues, 2019)."], "quench_ps": 13.8, "partly_crystallised": false, "density_g_cm3": 5.193, "optical_permittivity_zz": 4.503, "gap_ev": {"r2scan": 3.652, "hse06": 4.562, "dielectric_dependent_pbe0": 5.081, "dielectric_dependent_pbe0_with_vibrations": 4.895}, "cations": {"La": {"anions_around": 7.0, "median_bond_angstrom": 2.534}, "Zr": {"anions_around": 6.0, "median_bond_angstrom": 2.116}}, "largest_force_left_ev_angstrom": 0.038, "structure_from_learned_potential": {"lattice_angstrom": [[11.203, 0.0, 0.0], [0.0, 11.203, 0.0], [0.0, 0.0, 11.203]], "sites_fractional": [["O", 0.9331, 0.2196, 0.8685], ["Zr", 0.826, 0.6777, 0.2338], ["N", 0.7176, 0.8681, 0.8269], ["O", 0.9276, 0.5921, 0.3666], ["Zr", 0.2052, 0.5121, 0.6927], ["Zr", 0.7532, 0.329, 0.9229], ["N", 0.8489, 0.2687, 0.0893], ["Zr", 0.2269, 0.3, 0.89], ["O", 0.6985, 0.3301, 0.4947], ["O", 0.2375, 0.8534, 0.205], ["Zr", 0.7115, 0.1366, 0.1106], ["O", 0.3783, 0.043, 0.2359], ["O", 0.9986, 0.9351, 0.6859], ["O", 0.8656, 0.468, 0.855], ["O", 0.1256, 0.4731, 0.259], ["Zr", 0.5452, 0.9252, 0.891], ["Zr", 0.6079, 0.2629, 0.6398], ["Zr", 0.0942, 0.5456, 0.4325], ["O", 0.3474, 0.2983, 0.3197], ["Zr", 0.2495, 0.3616, 0.1756], ["O", 0.9457, 0.4519, 0.5685], ["O", 0.2113, 0.6704, 0.3742], ["Zr", 0.7724, 0.6098, 0.9208], ["La", 0.3079, 0.7863, 0.5496], ["N", 0.5708, 0.3566, 0.8426], ["O", 0.6942, 0.1458, 0.9239], ["O", 0.8584, 0.7426, 0.6364], ["O", 0.922, 0.5512, 0.1054], ["O", 0.6451, 0.6207, 0.7865], ["Zr", 0.8011, 0.4734, 0.4529], ["O", 0.9649, 0.9817, 0.9129], ["O", 0.3473, 0.1894, 0.8082], ["Zr", 0.0714, 0.9101, 0.2867], ["N", 0.357, 0.3131, 0.0262], ["N", 0.2214, 0.4425, 0.5239], ["O", 0.6593, 0.9516, 0.0502], ["O", 0.4437, 0.0431, 0.0007], ["O", 0.1048, 0.6479, 0.5924], ["O", 0.5543, 0.7769, 0.5409], ["Zr", 0.585, 0.6586, 0.4003], ["Zr", 0.3862, 0.3974, 0.4751], ["Zr", 0.0744, 0.0413, 0.5375], ["La", 0.8005, 0.1555, 0.412], ["O", 0.1283, 0.622, 0.8269], ["O", 0.4446, 0.5496, 0.4148], ["O", 0.6533, 0.0896, 0.2729], ["Zr", 0.3903, 0.0649, 0.6724], ["O", 0.3708, 0.507, 0.1748], ["Zr", 0.3085, 0.7434, 0.881], ["Zr", 0.1306, 0.9815, 0.8253], ["O", 0.6984, 0.7827, 0.3097], ["O", 0.9607, 0.0183, 0.3916], ["O", 0.7647, 0.2868, 0.7326], ["O", 0.1415, 0.8889, 0.459], ["O", 0.6961, 0.5959, 0.5387], ["O", 0.3822, 0.9817, 0.5077], ["O", 0.0898, 0.261, 0.1548], ["Zr", 0.2656, 0.0005, 0.0844], ["Zr", 0.4896, 0.5058, 0.7739], ["O", 0.8622, 0.0277, 0.1064], ["O", 0.1007, 0.0324, 0.1565], ["O", 0.2037, 0.0637, 0.6771], ["La", 0.5501, 0.9115, 0.2192], ["O", 0.4602, 0.7953, 0.9697], ["O", 0.2186, 0.6678, 0.0486], ["O", 0.9322, 0.7193, 0.8987], ["O", 0.5488, 0.1038, 0.7599], ["Zr", 0.9597, 0.3851, 0.1873], ["Zr", 0.4957, 0.4468, 0.0537], ["O", 0.3507, 0.6391, 0.7128], ["O", 0.9616, 0.7958, 0.2114], ["O", 0.5914, 0.2785, 0.0748], ["O", 0.4371, 0.5662, 0.939], ["O", 0.1063, 0.3707, 0.7628], ["Zr", 0.0693, 0.5917, 0.994], ["O", 0.3243, 0.4203, 0.7896], ["O", 0.4181, 0.9002, 0.7538], ["Zr", 0.2983, 0.6783, 0.2213], ["O", 0.705, 0.5467, 0.3058], ["Zr", 0.8228, 0.8816, 0.9876], ["O", 0.1896, 0.8225, 0.7361], ["O", 0.1835, 0.1332, 0.4272], ["O", 0.1621, 0.129, 0.9479], ["O", 0.4549, 0.7386, 0.2776], ["O", 0.6968, 0.1079, 0.5783], ["Zr", 0.9887, 0.141, 0.0367], ["Zr", 0.4946, 0.2036, 0.9211], ["Zr", 0.3495, 0.1202, 0.3913], ["Zr", 0.6865, 0.7427, 0.6598], ["O", 0.6821, 0.4885, 0.0137], ["La", 0.8137, 0.0629, 0.7463], ["O", 0.4374, 0.2089, 0.5404], ["O", 0.5056, 0.4196, 0.613], ["O", 0.889, 0.3451, 0.3419], ["O", 0.7591, 0.727, 0.0647], ["O", 0.1332, 0.4284, 0.0068], ["Zr", 0.943, 0.3309, 0.7041], ["O", 0.9546, 0.1767, 0.605], ["Zr", 0.0155, 0.7475, 0.7179], ["N", 0.2276, 0.8913, 0.9501]]}, "structure_after_r2scan": {"lattice_angstrom": [[11.055, 0.191, -0.047], [0.191, 11.502, -0.127], [-0.047, -0.127, 11.1]], "sites_fractional": [["O", 0.9358, 0.2143, 0.8712], ["Zr", 0.8305, 0.6796, 0.2406], ["N", 0.712, 0.873, 0.8286], ["O", 0.9279, 0.5956, 0.3781], ["Zr", 0.1982, 0.5105, 0.6928], ["Zr", 0.7512, 0.3232, 0.9286], ["N", 0.8449, 0.2607, 0.0954], ["Zr", 0.2226, 0.2978, 0.886], ["O", 0.7012, 0.3358, 0.49], ["O", 0.2472, 0.8547, 0.2035], ["Zr", 0.7052, 0.1321, 0.1104], ["O", 0.3847, 0.0443, 0.2307], ["O", 0.9995, 0.9338, 0.6793], ["O", 0.8615, 0.4567, 0.8647], ["O", 0.1176, 0.4752, 0.2537], ["Zr", 0.5353, 0.9183, 0.8979], ["Zr", 0.609, 0.265, 0.6304], ["Zr", 0.1038, 0.5589, 0.4234], ["O", 0.344, 0.2994, 0.3145], ["Zr", 0.2474, 0.366, 0.1707], ["O", 0.9343, 0.4483, 0.5843], ["O", 0.2178, 0.6759, 0.3682], ["Zr", 0.7693, 0.5988, 0.937], ["La", 0.3172, 0.7974, 0.5621], ["N", 0.5662, 0.3615, 0.8532], ["O", 0.6916, 0.1432, 0.9219], ["O", 0.8516, 0.7505, 0.6363], ["O", 0.9134, 0.5502, 0.1039], ["O", 0.6445, 0.6195, 0.7969], ["Zr", 0.8047, 0.4745, 0.4569], ["O", 0.9649, 0.9735, 0.9099], ["O", 0.3428, 0.1947, 0.7972], ["Zr", 0.0777, 0.9058, 0.2831], ["N", 0.3545, 0.3133, 0.0213], ["N", 0.2241, 0.4508, 0.5187], ["O", 0.651, 0.9511, 0.06], ["O", 0.4371, 0.0494, 0.9868], ["O", 0.0961, 0.6478, 0.5933], ["O", 0.5465, 0.7718, 0.5454], ["Zr", 0.5867, 0.6547, 0.4012], ["Zr", 0.3902, 0.4012, 0.468], ["Zr", 0.0755, 0.0378, 0.5367], ["La", 0.814, 0.1666, 0.4065], ["O", 0.1242, 0.6224, 0.8305], ["O", 0.4483, 0.5485, 0.4091], ["O", 0.6588, 0.0959, 0.2784], ["Zr", 0.3973, 0.0716, 0.6617], ["O", 0.3669, 0.5056, 0.1737], ["Zr", 0.298, 0.7299, 0.8896], ["Zr", 0.133, 0.9772, 0.8242], ["O", 0.7076, 0.7811, 0.3282], ["O", 0.9633, 0.0137, 0.3887], ["O", 0.7606, 0.2818, 0.7361], ["O", 0.1524, 0.8905, 0.4548], ["O", 0.6942, 0.5942, 0.5456], ["O", 0.3961, 0.9899, 0.4941], ["O", 0.091, 0.2621, 0.1464], ["Zr", 0.269, 0.0025, 0.0824], ["Zr", 0.4866, 0.5073, 0.7761], ["O", 0.8604, 0.0248, 0.1027], ["O", 0.1018, 0.0312, 0.1583], ["O", 0.211, 0.0473, 0.6731], ["La", 0.5641, 0.9169, 0.2495], ["O", 0.4583, 0.787, 0.9624], ["O", 0.2149, 0.6681, 0.0509], ["O", 0.9225, 0.7133, 0.9003], ["O", 0.5536, 0.1241, 0.7441], ["Zr", 0.9554, 0.3832, 0.1808], ["Zr", 0.4945, 0.4424, 0.051], ["O", 0.3483, 0.6361, 0.7159], ["O", 0.9714, 0.7861, 0.2122], ["O", 0.5887, 0.2747, 0.0758], ["O", 0.4315, 0.5663, 0.9434], ["O", 0.1045, 0.3705, 0.7587], ["Zr", 0.0638, 0.592, 0.9984], ["O", 0.3198, 0.4232, 0.7919], ["O", 0.431, 0.9146, 0.7396], ["Zr", 0.3098, 0.6835, 0.2181], ["O", 0.7096, 0.5503, 0.3056], ["Zr", 0.8192, 0.8776, 0.9865], ["O", 0.1886, 0.8151, 0.7415], ["O", 0.1807, 0.1345, 0.4305], ["O", 0.1658, 0.1226, 0.9468], ["O", 0.4688, 0.7388, 0.2727], ["O", 0.7027, 0.1152, 0.5654], ["Zr", 0.9881, 0.1346, 0.0373], ["Zr", 0.4943, 0.2051, 0.9136], ["Zr", 0.3468, 0.1273, 0.3852], ["Zr", 0.6807, 0.739, 0.6686], ["O", 0.68, 0.4827, 0.0276], ["La", 0.8066, 0.0611, 0.7418], ["O", 0.4373, 0.2161, 0.5315], ["O", 0.5046, 0.4211, 0.6132], ["O", 0.8983, 0.3517, 0.3414], ["O", 0.7562, 0.7301, 0.0709], ["O", 0.1282, 0.4323, 0.0062], ["Zr", 0.9384, 0.3252, 0.7078], ["O", 0.9559, 0.1744, 0.6038], ["Zr", 0.0101, 0.7496, 0.7193], ["N", 0.2309, 0.8888, 0.951]]}, "run_times": ["r²SCAN and HSE06 on the channel's crystal in our DFT code (4 atoms): 11 s on 16 vCPUs (Intel Xeon).", "melt, quench and vibrations of the glass with PET-MAD, 6 runs (100 atoms): 1,982 to 2,131 s each on 4 vCPUs (AMD EPYC).", "r²SCAN relaxation of the glass in our DFT code, 6 runs (100 atoms): 198 to 574 s each on 16 vCPUs (AMD EPYC, Intel Xeon).", "levels of the glass in our DFT code, once with HSE06 and twice with dielectric-dependent PBE0, 6 runs (100 atoms): 245 to 696 s each on 16 vCPUs (AMD EPYC, Intel Xeon).", "melt and quench of the insulator on the channel with PET-MAD, 10 runs (282 atoms): 666 to 2,297 s each on 16 vCPUs (AMD EPYC, Intel Xeon).", "r²SCAN relaxation of the stack in our DFT code, 10 runs (372 atoms): 451 to 1,053 s each on 16 vCPUs (AMD EPYC, Intel Xeon)."]}